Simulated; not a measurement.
{"formula": "C", "space_group": "Fd-3m", "property": "a dopant's or impurity's charge states, levels and formation energy", "of": {"defect": "interstitial Cl"}, "series": ["Guests between the atoms in C (Fd-3m)", "Cl between the atoms in different crystals"], "results": {"r²SCAN": {"method": {"name": "r²SCAN supercell at one k-point, searched from several starting structures in PBEsol, corrected for its size, and set against HSE06's band edges, with the energies of the states that are stable or nearly so from a larger supercell of 280 atoms", "program": "VASP 6.6.1 for the supercells and the alignment of the band edges, and our DFT code for the host's permittivities, gap in HSE06 and competing phases, with our own scripts for the search, the relaxations and the size correction", "known_error": "As it's run here, against 10 measured levels of interstitials (all in Si or Ge), this method was 0.08 eV off on average, or 7% of the gap (18% at worst), where guessing mid-gap is 27% off. Any that it didn't find in the gap (2) count as at its edge. That passed our mark. The tests of the method as it's run here weren't blind: the calculation, and our rules for which values count, were refined after results on those cases had been seen, though nothing was fitted to them. Formation energies were checked only for 8 interstitial 3d metals in Si, and were 0.43 eV (16%) from measured ones on average, and mostly too low.", "formation_energies": "They are VASP's, all raised by 0.03 eV, which is our DFT code's difference from it on single points at a charge of 0, each with its own elements. That is because VASP's PAW files here are lighter."}, "values": {"host_band_gap_in_HSE06_eV": 5.3, "stable_charges": [1, 0, -1], "transition_levels": [{"charges": "+1/0", "above_valence_band_eV": 1.89, "below_conduction_band_eV": 3.41}, {"charges": "0/-1", "above_valence_band_eV": 3.14, "below_conduction_band_eV": 2.16}], "formation_energy_with_fermi_level_at_valence_band_top_eV": {"+1": 21.15, "0": 23.04, "-1": 26.18}, "formation_energy_with_fermi_level_in_mid_gap_eV": 23.04, "growth_for_these_energies": {"favours_the_defect": "most", "chemical_potentials_from_elements_at_0_K_eV": {"Cl": -1.2}, "in_equilibrium_with": ["Cl₂ gas at 1000 K and 1 bar"]}, "unpaired_electrons": {"+1": 0, "0": 1, "-1": 0}}, "bader_charges": {"method": "Bader's partition of r²SCAN's density in our DFT code, on VASP's structures and spins, in units of e. They are usually much smaller than formal charges.", "by_the_cell's_charge": {"+1": {"guest": -0.17, "nearest_neighbours": [{"element": "C", "count": 2, "mean_charge": 0.02, "in_the_perfect_crystal": 0.0}]}, "0": {"guest": -0.16, "nearest_neighbours": [{"element": "C", "count": 3, "mean_charge": -0.04, "in_the_perfect_crystal": 0.0}]}, "−1": {"guest": -0.22, "nearest_neighbours": [{"element": "C", "count": 3, "mean_charge": -0.05, "in_the_perfect_crystal": 0.0}]}}}, "second_code": {"method": "Our DFT code repeated the stable states in r²SCAN as single points on VASP's structures and spins, with its own PAW files and its own energies of the elements. It then searched each for a lower electronic state, with the spin free and the atoms held. The structures, the band edges, any change in a larger supercell and any hydrogen-like estimate are taken from the first calculation, so those aren't checked.", "levels_above_valence_band": {"(+1/0)": {"VASP_eV": 1.89, "dft_eV": 1.86, "difference_as_percent_of_the_gap": -0.5}, "(0/−1)": {"VASP_eV": 3.14, "dft_eV": 3.14, "difference_as_percent_of_the_gap": -0.1}}, "formation_energy_from_the_elements_in_mid_gap": {"VASP_eV": 21.81, "dft_eV": 21.84, "difference_as_percent": 0.1}, "search_by_charge": {"+1": "It found no state more than 0.05 eV lower.", "0": "It found no state more than 0.05 eV lower.", "−1": "It found no state more than 0.05 eV lower."}}, "g0w0": {"method": "Our DFT code ran G₀W₀ from r²SCAN, without spin–orbit coupling, on the host's own cell, with a k-mesh of 6×6×6, and on the defect's closed shells, with the supercell's 128 sites and one k-point. A closed shell's quasiparticle gives the level with the atoms held, and our own code corrects that for the cell's size, taking its charge as a point. VASP's energy of the relaxation that follows is added where an electron leaves, and subtracted where one arrives. A level that takes several electrons at once is the mean of its steps. These levels weren't converged in the cell's size or checked against measurements, and a d or f level can depend strongly on the functional from which G₀W₀ starts.", "host's_gap_eV": 5.78, "levels": {"(+1/0)": {"r²SCAN's_level_as_percent_of_HSE06's_gap": 36, "G₀W₀'s_level_above_its_valence_band_eV": 2.29, "as_percent_of_its_gap": 40, "steps": [{"from_charge": 1, "to_charge": 0, "G₀W₀'s_level_with_the_atoms_held_eV": 4.92, "r²SCAN's_relaxation_energy_eV": 2.66, "change_in_a_larger_supercell_eV": 0.03}]}, "(0/−1)": {"r²SCAN's_level_as_percent_of_HSE06's_gap": 59, "G₀W₀'s_level_above_its_valence_band_eV": 3.36, "as_percent_of_its_gap": 58, "steps": [{"from_charge": -1, "to_charge": 0, "G₀W₀'s_level_with_the_atoms_held_eV": 3.25, "r²SCAN's_relaxation_energy_eV": 0.21, "change_in_a_larger_supercell_eV": -0.1}]}}}}, "HSE06": {"method": {"name": "HSE06 supercell at one k-point, with the atoms relaxed from where r²SCAN left them after a search in PBEsol, and corrected for its size, with r²SCAN's changes of energy in a larger supercell of 280 atoms", "program": "Our DFT code, after the semilocal runs in VASP 6.6.1, with our own scripts for the search, the relaxations and the size correction", "known_error": "As it's run here, against 9 measured levels of interstitials (all in Si or Ge), this method was 0.13 eV off on average, or 12% of the gap (28% at worst), where guessing mid-gap is 26% off. Any that it didn't find in the gap (2) count as at its edge. That missed our pass mark, since it lacked over a fifth of the levels. It gave no value for 1 more. The tests of the method as it's run here weren't blind: the calculation, and our rules for which values count, were refined after results on those cases had been seen, though nothing was fitted to them."}, "values": {"host_band_gap_eV": 5.3, "stable_charges": [1, 0, -1], "transition_levels": [{"charges": "+1/0", "above_valence_band_eV": 1.93, "below_conduction_band_eV": 3.37}, {"charges": "0/-1", "above_valence_band_eV": 3.03, "below_conduction_band_eV": 2.27}], "capture_of_a_carrier": {"charge_before": -1, "captures": "hole", "zero_phonon_line_eV": 3.03, "relaxation_energy_eV": 0.18, "mean_phonon_energy_meV": 117, "huang_rhys_factor": 1.6, "classical_barrier_to_nonradiative_capture_eV": 11.13, "emission_peak_if_radiative_eV": 2.85, "emission_width_at_300_K_eV": 0.35}}}, "DD-RSH-CAM": {"method": {"name": "DD-RSH-CAM supercell at one k-point, with the atoms relaxed from where r²SCAN left them after a search in PBEsol, and corrected for its size, with r²SCAN's changes of energy in a larger supercell of 280 atoms", "program": "Our DFT code, after the semilocal runs in VASP 6.6.1, with our own scripts for the search, the relaxations and the size correction", "known_error": "As it's run here, against 9 measured levels of interstitials (all in Si or Ge), this method was 0.23 eV off on average, or 20% of the gap (54% at worst), and mostly too high, where guessing mid-gap is 26% off. Any that it didn't find in the gap (2) count as at its edge. That missed our pass mark, since it lacked over a fifth of the levels. It gave no value for 1 more. The tests of the method as it's run here weren't blind: the calculation, and our rules for which values count, were refined after results on those cases had been seen, though nothing was fitted to them."}, "values": {"host_band_gap_eV": 5.56, "stable_charges": [1, 0, -1], "transition_levels": [{"charges": "+1/0", "above_valence_band_eV": 2.1, "below_conduction_band_eV": 3.46}, {"charges": "0/-1", "above_valence_band_eV": 3.22, "below_conduction_band_eV": 2.34}], "capture_of_a_carrier": {"charge_before": -1, "captures": "hole", "zero_phonon_line_eV": 3.22, "relaxation_energy_eV": 0.17, "mean_phonon_energy_meV": 121, "huang_rhys_factor": 1.4, "classical_barrier_to_nonradiative_capture_eV": 13.32, "emission_peak_if_radiative_eV": 3.04, "emission_width_at_300_K_eV": 0.34}}}}, "formation_energy_from_the_elements_in_mid_gap": {"about": "The guest comes from its element at 0 K, and any atom that it replaces returns to its own, so no compound limits their chemical potentials. The Fermi level is in the middle of HSE06's gap, and each method has its own lowest charge there. The elements have r²SCAN's structures and magnetic orders in each method, but for weak moments and moves worth under 0.05 eV, and any change that r²SCAN found in a larger supercell is added in each. Unless it's noted otherwise, the r²SCAN and rev-vdW-DF2 values are VASP's, shifted by our DFT code's difference from it on single points in r²SCAN. The HSE06 value comes from the same code and supercells as its levels, with no dispersion forces. The rev-vdW-DF2 value comes from single points in VASP on r²SCAN's structures and spins, at each charge within 0.5 eV of the lowest in r²SCAN. HSE06's and rev-vdW-DF2's formation energies haven't been checked against measurements.", "r²SCAN": {"program": "VASP, shifted towards our DFT code", "charge": 0, "energy_eV": 21.84}, "HSE06": {"program": "our DFT code", "charge": 0, "energy_eV": 21.62, "by_charge_with_fermi_level_at_valence_band_top_eV": {"+1": 19.7, "0": 21.62, "−1": 24.66}}, "rev-vdW-DF2": {"program": "VASP, shifted towards our DFT code", "charge": 0, "energy_eV": 21.12}, "agreement": {"on_the_sign": "they agree", "spread_eV": 0.72, "spread_as_percent_of_the_mean_size": 3}}, "explaining_quantities": {"about": "These are for the first supercell, and the charges that came out stable, except those whose energy is only an estimate. Each functional relaxes from the last one's structure, and stops once it's predicted to gain under 8 meV more (16 in r²SCAN, after its first step), so distances may be a few hundredths of an Å off its own minimum, or still the last one's. One k-point can split bonds that should be equal, by as much as 6% for a soft centre in a narrow gap, and so a splitting of that size doesn't show a real distortion. A guest's move off its site may be false too. Orbitals are Kohn–Sham ones at the supercell's one k-point, which misses the band edges, and count from that functional's own valence-band top with no correction for the cell's charge, so they aren't transition levels. The nearest atoms needn't all be bonded.", "host_band_edges_on_r²SCAN's_structure_with_the_mean_potentials_aligned": {"r²SCAN": {"valence_band_top_eV": 0.0, "conduction_band_bottom_eV": 4.33}, "HSE06": {"valence_band_top_eV": -0.6, "conduction_band_bottom_eV": 4.7}}, "host_static_permittivity_in_r²SCAN_principal_values": [5.8, 5.8, 5.8], "r²SCAN": {"moments_and_shares": "within VASP's atomic spheres", "by_charge": {"+1": {"nearest_atoms_Å": {"C": [1.5, 1.5, 1.86, 1.88]}, "largest_move_of_a_host_atom_Å": 0.55, "the_cell's_moment_μB": 0, "highest_filled_orbital": {"eV": -0.38, "percent_on_the_guest": 1}, "lowest_empty_orbital": {"eV": 4.11, "percent_on_the_guest": 2}}, "0": {"nearest_atoms_Å": {"C": [1.47, 1.6, 1.71, 2.13]}, "largest_move_of_a_host_atom_Å": 0.63, "the_cell's_moment_μB": 1, "moment_on_the_guest_μB": 0.0, "highest_filled_orbital": {"eV": 1.16, "percent_on_the_guest": 9}, "lowest_empty_orbital": {"eV": 2.57, "percent_on_the_guest": 3}}, "-1": {"nearest_atoms_Å": {"C": [1.44, 1.66, 1.66, 2.17]}, "largest_move_of_a_host_atom_Å": 0.64, "the_cell's_moment_μB": 0, "highest_filled_orbital": {"eV": 2.29, "percent_on_the_guest": 1}, "lowest_empty_orbital": {"eV": 5.03, "percent_on_the_guest": 0}}}}, "HSE06": {"moments_and_shares": "Hirshfeld's and Voronoi's, in our DFT code", "by_charge": {"+1": {"nearest_atoms_Å": {"C": [1.51, 1.51, 1.87, 1.88]}, "largest_move_of_a_host_atom_Å": 0.56, "the_cell's_moment_μB": 0, "highest_filled_orbital": {"eV": -0.42, "percent_on_the_guest": 1}, "lowest_empty_orbital": {"eV": 5.12, "percent_on_the_guest": 4}}, "0": {"nearest_atoms_Å": {"C": [1.49, 1.61, 1.72, 2.12]}, "largest_move_of_a_host_atom_Å": 0.64, "the_cell's_moment_μB": 1, "moment_on_the_guest_μB": 0.11, "highest_filled_orbital": {"eV": 1.28, "percent_on_the_guest": 15}, "lowest_empty_orbital": {"eV": 3.34, "percent_on_the_guest": 7}}, "-1": {"nearest_atoms_Å": {"C": [1.46, 1.67, 1.67, 2.17]}, "largest_move_of_a_host_atom_Å": 0.65, "the_cell's_moment_μB": 0, "highest_filled_orbital": {"eV": 2.42, "percent_on_the_guest": 5}, "lowest_empty_orbital": {"eV": 6.02, "percent_on_the_guest": 0}}}}, "DD-RSH-CAM": {"moments_and_shares": "Hirshfeld's and Voronoi's, in our DFT code", "by_charge": {"+1": {"nearest_atoms_Å": {"C": [1.5, 1.51, 1.87, 1.88]}, "largest_move_of_a_host_atom_Å": 0.56, "the_cell's_moment_μB": 0, "highest_filled_orbital": {"eV": -0.43, "percent_on_the_guest": 1}, "lowest_empty_orbital": {"eV": 5.45, "percent_on_the_guest": 4}}, "0": {"nearest_atoms_Å": {"C": [1.49, 1.61, 1.71, 2.12]}, "largest_move_of_a_host_atom_Å": 0.64, "the_cell's_moment_μB": 1, "moment_on_the_guest_μB": 0.1, "highest_filled_orbital": {"eV": 1.24, "percent_on_the_guest": 15}, "lowest_empty_orbital": {"eV": 3.73, "percent_on_the_guest": 7}}, "-1": {"nearest_atoms_Å": {"C": [1.46, 1.67, 1.67, 2.17]}, "largest_move_of_a_host_atom_Å": 0.65, "the_cell's_moment_μB": 0, "highest_filled_orbital": {"eV": 2.4, "percent_on_the_guest": 5}, "lowest_empty_orbital": {"eV": 6.31, "percent_on_the_guest": 0}}}}}, "structure": {"host": {"relaxed_in": "r²SCAN", "relaxed_by": "our DFT code", "origin_choice": 2, "cell": {"a": 3.56}, "sites": [["C", "8a", 0.125, 0.125, 0.125]], "starting_structure": "a measured one from the Crystallography Open Database"}, "defect_in_r²SCAN": {"supercell_vectors_Å": [[7.119, -7.119, 0.0], [7.119, 0.0, 7.119], [0.0, -7.119, 7.119]], "the_16_nearest_atoms_from_the_guest_by_charge_Å": {"+1": [["C", 1.29, 0.73, 0.24], ["C", -0.24, -0.76, -1.28], ["C", 0.05, 1.53, 1.07], ["C", -1.06, -1.55, -0.05], ["C", -0.91, 0.46, 1.87], ["C", -1.86, -0.49, 0.92], ["C", -0.99, 0.37, -1.93], ["C", 1.94, -0.4, 0.99], ["C", -1.78, 1.3, -0.89], ["C", 0.9, -1.32, 1.78], ["C", -0.87, 2.25, 0.03], ["C", -0.02, -2.27, 0.88], ["C", 1.88, 1.42, -0.87], ["C", 0.88, -1.44, -1.87], ["C", -2.69, 0.42, 0.01], ["C", 0.0, -0.44, 2.7]], "0": [["C", 1.46, 0.13, 0.12], ["C", -0.27, -1.11, -1.12], ["C", -0.24, 1.2, 1.19], ["C", -1.05, -1.85, -0.04], ["C", -1.05, -0.02, -1.86], ["C", -1.02, 0.13, 1.92], ["C", -1.02, 1.93, 0.11], ["C", -1.88, -0.83, 0.93], ["C", -1.87, 0.94, -0.85], ["C", 1.93, -0.87, 0.99], ["C", 1.93, 1.0, -0.88], ["C", 0.84, -1.68, 1.79], ["C", 0.84, 1.8, -1.7], ["C", 0.83, -1.78, -1.79], ["C", -2.76, 0.05, 0.04], ["C", -0.06, -2.61, 0.89]], "-1": [["C", -1.44, 0.0, 0.0], ["C", 0.32, -1.15, -1.15], ["C", 0.32, 1.16, 1.15], ["C", 1.07, -1.89, -0.08], ["C", 1.07, -0.08, -1.89], ["C", 1.07, 1.89, 0.08], ["C", 1.07, 0.08, 1.89], ["C", 1.9, 0.88, -0.88], ["C", 1.9, -0.88, 0.88], ["C", -1.91, -0.93, 0.93], ["C", -1.91, 0.93, -0.93], ["C", -0.82, 1.74, -1.74], ["C", -0.82, -1.73, 1.74], ["C", -0.79, -1.82, -1.82], ["C", -0.79, 1.82, 1.82], ["C", 2.78, 0.0, 0.0]]}}}, "notes": {"on all the methods": ["Charges from +1 to −1 were calculated, in a supercell of 128 atoms whose images lie 10.1 Å apart. There, at one mean-value k-point, away from Γ, VASP relaxed 84 defect structures with PBEsol, and then, with r²SCAN, the best at each charge that the defect held. A relaxation stops, often at its first step in the second functional, once it is predicted to gain under 4 meV more in the first or 8 meV in the second (16 after its first step), and that gain is counted. One that runs out of steps may have up to 50 meV left. The size correction (after Kumagai and Oba) uses a static permittivity of 5.8. Of the structures in PBEsol, 72 began from random places, at charges of +1, 0 and −1. An earlier best structure at each such charge was also relaxed further in PBEsol, towards a tolerance of 0.2 meV. Where PBEsol left other forms near the best there, the lowest few were relaxed in r²SCAN too. That stage, with its finds carried to nearby charges, lowered the first supercell's own state by 0.35 eV at −1.", "Only its likeliest places and some random ones were calculated, so a lower one may have been missed.", "A guest that takes a host atom's site, and leaves that atom between the others, can count as this defect too, but the search often misses such forms. The values aren't compared with those of the two as separate defects, which may cost less.", "Only the nearest neighbours are listed, so longer bonds may be left out.", "Every value leaves out spin–orbit coupling, which in r²SCAN hardly changes the host's gap.", "The host was relaxed with its symmetry kept. On a coarser k-mesh that both codes took, VASP's gap with the supercell's PAW files differs from our DFT code's in HSE06 by −0.018 eV (−0.3%), and in DD-RSH-CAM by −0.009 eV (−0.2%).", "DD-RSH-CAM's share of exact exchange comes from the electronic permittivity in r²SCAN, and wasn't made self-consistent. Fitted to the screening in the random-phase approximation on r²SCAN's bands, its inverse range is 1.68 Å⁻¹.", "The search can still miss a lower structure. In 91 settled defects of a random sample, twelve further random starting structures at each charge that they held lowered the least energy at some Fermi level by over 0.1 eV in 11, in r²SCAN's first supercell. The median of those falls was 0.4 eV (17% of the gap), and the largest 1.9 eV. Counting unstable charges too, 27 of 424 states fell by over 0.1 eV. This record's search had one more round than was tested there, and how often that still misses a structure wasn't measured.", "At a charge of −1, the search's last stage replaced its earlier state, for a gain of under 0.5 eV. That earlier state could still be the lower in a larger supercell or a hybrid.", "To scale any error here, 0.1 eV is 1.9% of this crystal's gap in HSE06. The tests and other runs of ours that the methods' notes cite mostly used earlier builds of the programs."], "on r²SCAN": ["Aligned by the mean electrostatic potential, HSE06's valence-band top lies 0.60 eV below r²SCAN's, and its conduction-band bottom 0.38 eV above r²SCAN's, whose gap is 4.33 eV with the supercell's settings. Unless it is said below, a deep level stays put while those edges move, so its depth changes by that edge's shift.", "With r²SCAN, VASP also relaxed the states that are stable or nearly so in a larger supercell, of 280 atoms whose images lie 12.8 Å apart, and corrected them likewise. That changed their energies by −0.38 eV at +1, −0.35 eV at 0 and −0.44 eV at −1. The results include those changes, while the structures and the relaxation that follows a capture are the first cell's. Any other charge takes the change of the nearest one that was repeated. Counting from the valence-band top, the first cell alone gave (+1/0) at 1.86 eV; (0/−1) at 3.24 eV. A still larger cell might move the formation energy by up to as much again, either way.", "At a charge of −1, it has 3 C at 1.44 to 1.66 Å. At a charge of 0, with one unpaired electron and 72% of the atoms' spin on two C, it has 3 C at 1.47 to 1.71 Å. At a charge of +1, it has 2 C at 1.50 Å.", "From its element at 0 K, whatever else that would form, it costs 1.20 eV less.", "That makes the band 0.40 eV wide at half its height in the cold, and 0.41 eV at 300 K. The two states' parabolas cross 10.5 eV up, which is the classical barrier to capture without light. Any error in HSE06's gap passes into these energies. Stiff modes rule the phonons' mean energy, so the Huang–Rhys factor is a lower bound. In our tests of an earlier version of this method in GaN, emission peaks were 0.15 to 0.9 eV too low, or 4 to 26% of its gap.", "Cl₂ is taken as no richer than at 1000 K and 1 bar, and all else is at 0 K.", "HSE06 often makes so wide a gap too narrow, by a few tenths of an eV or, in the widest, by over 2 eV, so levels may lie further from one edge or both than is given, and one just inside the true gap may be missed. The edges' error also passes into the formation energies of charged states, and of those with a shallow or localised carrier.", "The chemical potentials rest on energies at 0 K in r²SCAN, by our DFT code, of the elements, the host and any competing phases, each relaxed within its symmetry and searched for lower magnetic states in small cells. Those phases were picked from lists of known and predicted crystals by earlier calculations and learned potentials' estimates, so one may have been missed. Unmeasured cells that seem to be only the host with a little of the guest weren't counted."], "on HSE06": ["Our DFT code then relaxed the perfect cell and three of the defect's structures in HSE06, on the same lattice. The perfect cell's atoms hardly moved. The valence-band top is the perfect cell's highest level, moved by HSE06's step from its k-point to the true top, and the gap of 5.3 eV is HSE06's by our DFT code.", "At each structure's end our DFT code searched for a lower electronic state, with the net spin free. The atoms were held in that search, so it can miss a state that is lower only once they have moved. For the states that count it found none more than 0.03 eV lower.", "With r²SCAN, VASP also relaxed the states that are stable or nearly so in a larger supercell, of 280 atoms whose images lie 12.8 Å apart, and corrected them likewise. That changed their energies by −0.38 eV at +1, −0.35 eV at 0 and −0.44 eV at −1. HSE06 wasn't run in that cell, and its energies at those charges are given the same changes. Any other charge takes the change of the nearest one that was repeated.", "As the Fermi level rises through the gap, the defect's charge goes from +1 to 0, then −1. (+1/0) lies 1.93 eV above the valence-band top and 3.37 eV below the conduction-band bottom. (0/−1) lies 3.03 eV above the valence-band top and 2.27 eV below the conduction-band bottom.", "At a charge of −1, it has 3 C at 1.46 to 1.67 Å. At a charge of 0, with one unpaired electron and 52% of the atoms' spin on two C, it has 3 C at 1.49 to 1.72 Å. At a charge of +1, it has 2 C at 1.51 Å.", "The defect's own relaxation in HSE06 gained 0.01 eV at +1, 0.02 eV at 0 and 0.03 eV at −1.", "At a charge of −1 the defect can capture a hole from the valence-band top, which frees 3.03 eV. The atoms then move, by 0.7 amu^½ Å in mass-weighted distance, and give 0.18 eV to phonons, so the emission peaks at 2.85 eV. By the forces that set off that motion, the phonons' mean energy is 117 meV, and so the Huang–Rhys factor is 1.6. That makes the band 0.34 eV wide at half its height in the cold, and 0.35 eV at 300 K. The two states' parabolas cross 11.1 eV up, which is the classical barrier to capture without light. Any error in HSE06's gap passes into these energies. Stiff modes rule the phonons' mean energy, so the Huang–Rhys factor is a lower bound. This hybrid's light, as it's calculated here, wasn't checked against measurement.", "HSE06 often makes so wide a gap too narrow, by a few tenths of an eV or, in the widest, by over 2 eV, so levels may lie further from one edge or both than is given, and one just inside the true gap may be missed."], "on DD-RSH-CAM": ["Our DFT code then relaxed the perfect cell and three of the defect's structures in DD-RSH-CAM, on the same lattice. The perfect cell's atoms hardly moved. The valence-band top is the perfect cell's highest level, moved by DD-RSH-CAM's step from its k-point to the true top, and the gap of 5.6 eV is DD-RSH-CAM's by our DFT code. DD-RSH-CAM's share of exact exchange falls from 100% at short range to 17% at long range, which is the inverse of the crystal's electronic permittivity, and is half way between at 0.3 Å.", "At each structure's end our DFT code searched for a lower electronic state, with the net spin free. The atoms were held in that search, so it can miss a state that is lower only once they have moved. For the states that count it found none more than 0.03 eV lower.", "With r²SCAN, VASP also relaxed the states that are stable or nearly so in a larger supercell, of 280 atoms whose images lie 12.8 Å apart, and corrected them likewise. That changed their energies by −0.38 eV at +1, −0.35 eV at 0 and −0.44 eV at −1. DD-RSH-CAM wasn't run in that cell, and its energies at those charges are given the same changes. Any other charge takes the change of the nearest one that was repeated.", "As the Fermi level rises through the gap, the defect's charge goes from +1 to 0, then −1. (+1/0) lies 2.10 eV above the valence-band top and 3.46 eV below the conduction-band bottom. (0/−1) lies 3.22 eV above the valence-band top and 2.34 eV below the conduction-band bottom.", "That puts (+1/0) 3.41 eV and (0/−1) 2.16 eV below HSE06's conduction-band bottom.", "At a charge of −1, it has 3 C at 1.46 to 1.67 Å. At a charge of 0, with one unpaired electron and 52% of the atoms' spin on two C, it has 3 C at 1.49 to 1.71 Å. At a charge of +1, it has 2 C at 1.51 Å.", "The defect's own relaxation in DD-RSH-CAM gained 0.00 eV at +1, 0.02 eV at 0 and 0.02 eV at −1.", "At a charge of −1 the defect can capture a hole from the valence-band top, which frees 3.22 eV. The atoms then move, by 0.7 amu^½ Å in mass-weighted distance, and give 0.17 eV to phonons, so the emission peaks at 3.04 eV. By the forces that set off that motion, the phonons' mean energy is 121 meV, and so the Huang–Rhys factor is 1.4. That makes the band 0.34 eV wide at half its height in the cold, and 0.34 eV at 300 K. The two states' parabolas cross 13.3 eV up, which is the classical barrier to capture without light. Any error in DD-RSH-CAM's gap passes into these energies. Stiff modes rule the phonons' mean energy, so the Huang–Rhys factor is a lower bound. This hybrid's light, as it's calculated here, wasn't checked against measurement."]}, "run_times": ["HSE06 single point, with a search for lower states, in our DFT code (128 atoms): 159 s on 8 vCPUs (AMD EPYC).", "HSE06 relaxation, with a search for lower states, in our DFT code, 2 runs (128 to 129 atoms): 114 to 911 s each on 8 vCPUs (AMD EPYC, Intel Xeon).", "HSE06 band edges of the host in our DFT code (2 atoms): 4 s on 16 vCPUs (AMD EPYC).", "HSE06 relaxation, with a search for lower states, in our DFT code, 3 runs (129 atoms): 13 to 16 s each on one H200.", "DD-RSH-CAM single point, with a search for lower states, in our DFT code (128 atoms): 202 s on 8 vCPUs (AMD EPYC).", "DD-RSH-CAM relaxation, with a search for lower states, in our DFT code, 2 runs (128 to 129 atoms): 118 to 939 s each on 8 vCPUs (AMD EPYC, Intel Xeon).", "DD-RSH-CAM band edges of the host in our DFT code (2 atoms): 6 s on 16 vCPUs (AMD EPYC).", "DD-RSH-CAM relaxation, with a search for lower states, in our DFT code, 3 runs (129 atoms): 16 to 19 s each on one H200.", "HSE06 single point, with a search for lower states, in our DFT code (129 atoms): 11 s on one H200.", "DD-RSH-CAM single point, with a search for lower states, in our DFT code (129 atoms): 14 s on one H200.", "HSE06 single point of a reference in our DFT code (2 atoms): 5 s on 8 vCPUs (AMD EPYC).", "r²SCAN single point, with a search for lower states, in our DFT code, 4 runs (128 to 129 atoms): 28 to 75 s each on 8 vCPUs (AMD EPYC, Intel Xeon).", "r²SCAN single point of a reference in our DFT code (2 atoms): 3 s on 8 vCPUs (AMD EPYC).", "G₀W₀ of the host in our DFT code (2 atoms): 8 s on 16 vCPUs (AMD EPYC).", "G₀W₀ of a doped supercell in our DFT code, 2 runs (129 atoms): 59 to 105 s each on 16 vCPUs (Intel Xeon)."]}